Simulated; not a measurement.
{"material": "ZrB₂ on SiGe(001)", "family": "metallic compounds on silicon and germanium", "design": {"semiconductor": "SiGe", "face": "(001)", "contact": "ZrB2"}, "name": "ZrB₂ on SiGe(001)", "semiconductor": "SiGe", "semiconductor_face": "(001)", "contact": "ZrB2", "contact_structure": "AlB₂ type", "contact_space_group": "P6/mmm", "spin": "none, so any magnetic order is left out", "terminating_element": null, "segregated_element": null, "method": "Periodic cells of alternating semiconductor and contact, each with two interfaces and its own orientation of the contact, which takes the strain. The learned potential PET-MAD chose each cell's endings and arrangement. Our DFT code then relaxed all but the semiconductor's middle in r²SCAN (PAW, 480 eV). A barrier joins r²SCAN's Fermi level to the bulk's HSE06 band edges through the electrostatic potential in that middle, with spin–orbit coupling in the valence edge. It and the interface energy are means of the cell's two interfaces. The interface energy is against the bulk semiconductor and the strained contact, whose strain energy is the learned potential's, at the chemical potentials given, which are in the middle of any range that is left free, and against the pure element for any added atoms. That with no reservoir has each cell at the potentials that favour it least, of those that the two crystals allow. A relaxation has settled once its forces are under 0.12 eV/Å and the next step promises under 0.03 eV, or once they are under 0.35 eV/Å and two steps have gained under 0.03 eV.", "check_against_measurements": {"summary": "This method failed its comparison with measurements on such contacts. Against published barriers of 12 compound contacts on Si and Ge, half of them sputtered nitrides and most with one reading, it was 0.30 eV off (root mean square). The difference between two contacts was 0.36 eV off, which is worse than the 0.26 eV of predicting none, and had the right sign in only 7 of 18 pairs that differ by 0.2 eV or more. Three of the nitrides, including the worst miss, had an amorphous layer at the interface, which the calculation lacks, but it fails without them too. SiGe and interface energies are unchecked. So these values are this method's, and aren't known to be a real contact's.", "properties": {}}, "notes": ["every interface is clean and at 0 K; the search lets the outer 3 to 4 Å of each crystal mix, which for a reactive metal can take up most or all of the contact, as that may be only 11 Å thick", "the search is short and can miss the lowest arrangement, and the barriers have no image lowering or band bending", "the k-mesh is shifted to leave out the zone's centre, so states at a band's very edge aren't sampled; a negative barrier means that the Fermi level lies in the band, and its size is rough", "VASP supplied the band edges' small steps from the k-mesh to the true extrema, and the spin–orbit shift", "SiGe is an ordered crystal, which stands for the alloy with equal parts"], "caution": "Some of these results are doubtful; see the notes after them.", "electron_barrier_eV": 0.64, "hole_barrier_eV": 0.39, "hse06_band_gap_eV": 1.03, "interface_energy_J_per_m2": 1.9, "interface_energy_with_no_reservoir_J_per_m2": 3.22, "values_are": "means over the cells", "cells_without_a_result": 0, "barrier_standard_error_eV": 0.08, "barrier_standard_error_is": "from the 0.14 eV by which such a contact's cells usually scatter", "chemical_potentials_against_the_elements_eV": {"Si": 0.01, "Ge": 0.01, "Zr": -1.61, "B": -0.8}, "cells": [{"contact_face": "(0001)", "contact_strains_percent": [5.0, 1.1], "area_angstrom2": 46.1, "formula": "B40Ge28Si24Zr25", "electron_barrier_eV": 0.69, "hole_barrier_eV": 0.35, "interface_energy_J_per_m2": 1.62, "rough_electron_barriers_at_the_semiconductors_upper_and_lower_faces_from_the_field_in_its_middle_eV": [0.57, 0.8], "k_mesh": [6, 4, 1], "largest_force_eV_per_angstrom": 0.08, "relaxation_settled": true, "thickest_mixed_layer_angstrom": 0.0, "contact_atoms": 65, "contact_atoms_over_3.6_angstrom_from_the_semiconductors": 55, "structure_from_the_learned_potential": {"lattice_angstrom": [[3.921, 3.921, 0.0], [-7.841, 3.921, 0.0], [4.673, -0.83, 40.506]], "species": ["B", "B", "B", "B", "B", "B", "B", "B", "B", "B", "Zr", "Zr", "Zr", "Zr", "Zr", "Ge", "Ge", "Ge", "Ge", "Si", "Si", "Si", "Ge", "Ge", "Ge", "Si", "Si", "Si", "Ge", "Ge", "Ge", "Si", "Si", "Si", "Ge", "Ge", "Ge", "Si", "Si", "Si", "Ge", "Ge", "Ge", "Si", "Si", "Si", "Ge", "Ge", "Ge", "Si", "Si", "Si", "Ge", "Ge", "Ge", "Si", "Si", "Si", "Ge", "Ge", "Ge", "Si", "Si", "Si", "Ge", "Ge", "Ge", "Zr", "Zr", "Zr", "Zr", "Zr", "B", "B", "B", "B", "B", "B", "B", "B", "B", "B", "Zr", "Zr", "Zr", "Zr", "Zr", "B", "B", "B", "B", "B", "B", "B", "B", "B", "B", "Zr", "Zr", "Zr", "Zr", "Zr", "B", "B", "B", "B", "B", "B", "B", "B", "B", "B", "Zr", "Zr", "Zr", "Zr", "Zr"], "cartesian_positions_angstrom": [[-0.886, 6.195, -14.372], [-2.181, 4.896, -14.37], [-2.977, 1.759, -14.368], [-1.673, 3.056, -14.367], [-4.04, 5.417, -14.357], [0.678, 0.706, -14.347], [0.17, 2.532, -14.343], [-5.329, 4.128, -14.341], [1.458, 3.822, -14.337], [3.296, 3.321, -14.331], [-3.498, 3.598, -12.72], [-0.355, 4.374, -12.692], [-2.706, 6.696, -12.703], [-1.16, 1.251, -12.697], [1.978, 1.993, -12.559], [-7.513, 4.191, -10.646], [-0.154, 2.772, -10.425], [-3.853, 5.199, -10.418], [-3.954, 2.216, -10.365], [-5.94, 5.777, -9.23], [-1.982, 2.052, -8.987], [-1.989, 5.822, -8.988], [2.005, 3.881, -7.745], [-5.937, 3.909, -7.651], [-1.948, 3.928, -7.52], [-3.96, 3.929, -6.239], [-0.029, -0.002, -6.254], [0.066, 3.916, -6.255], [-3.921, 5.881, -4.852], [0.0, 1.96, -4.852], [-3.921, 1.96, -4.852], [-1.96, 1.96, -3.465], [-1.96, 5.881, -3.465], [1.96, 1.96, -3.465], [-1.96, 3.921, -2.079], [-5.881, 3.921, -2.079], [1.96, 3.921, -2.079], [0.0, 0.0, -0.693], [0.0, 3.921, -0.693], [-3.921, 3.921, -0.693], [0.0, 1.96, 0.693], [-3.921, 1.96, 0.693], [-3.921, 5.881, 0.693], [-1.96, 5.881, 2.079], [1.96, 1.96, 2.079], [-1.96, 1.96, 2.079], [-5.881, 3.921, 3.465], [1.96, 3.921, 3.465], [-1.96, 3.921, 3.465], [0.0, 3.921, 4.852], [-3.921, 3.921, 4.852], [0.0, 0.0, 4.852], [-3.906, 1.966, 6.246], [-3.921, 5.88, 6.236], [-0.016, 1.952, 6.246], [-5.89, 5.856, 7.617], [-1.954, 5.899, 7.619], [-1.962, 1.956, 7.678], [-1.936, 3.971, 9.022], [1.93, 3.859, 9.021], [-5.881, 3.917, 9.038], [3.892, 3.907, 10.405], [-3.897, 3.92, 10.41], [-0.003, 3.913, 10.472], [-3.474, 1.997, 11.763], [-0.459, 1.904, 11.763], [-3.912, 5.877, 11.79], [-3.55, 7.497, 13.939], [-4.311, 4.277, 13.943], [1.193, 2.74, 13.953], [-1.211, 5.112, 13.954], [-1.969, 1.965, 14.05], [-6.137, 4.852, 15.627], [-5.643, 2.999, 15.628], [-4.836, 6.143, 15.629], [-3.024, 5.629, 15.631], [-0.648, 3.284, 15.646], [2.493, 4.06, 15.645], [-2.509, 3.79, 15.646], [0.633, 4.566, 15.646], [-3.81, 2.482, 15.652], [-0.127, 1.448, 15.653], [-4.325, 4.319, 17.39], [-1.19, 5.101, 17.392], [1.174, 2.75, 17.392], [-3.533, 7.452, 17.39], [-1.969, 1.966, 17.399], [-3.794, 2.494, 19.141], [-0.655, 3.278, 19.142], [-6.144, 4.846, 19.141], [-3.01, 5.63, 19.142], [2.482, 4.062, 19.141], [-2.496, 3.791, 19.141], [0.641, 4.574, 19.143], [-4.846, 6.142, 19.142], [-5.631, 3.006, 19.141], [-0.141, 1.438, 19.142], [-4.319, 4.318, 20.894], [-1.183, 5.103, 20.895], [1.17, 2.751, 20.896], [-3.535, 7.455, 20.895], [-1.967, 1.967, 20.894], [-3.792, 2.494, 22.648], [-0.656, 3.281, 22.648], [-6.142, 4.848, 22.648], [-3.006, 5.63, 22.648], [2.483, 4.065, 22.648], [-2.493, 3.793, 22.648], [0.642, 4.578, 22.648], [-4.845, 6.143, 22.649], [-5.629, 3.006, 22.649], [-0.141, 1.439, 22.648], [-4.316, 4.315, 24.4], [-1.183, 5.105, 24.406], [1.169, 2.756, 24.392], [-3.53, 7.452, 24.395], [-1.969, 1.975, 24.398]]}, "structure_relaxed_in_r2scan": {"lattice_angstrom": [[3.921, 3.921, 0.0], [-7.841, 3.921, 0.0], [4.674, -0.843, 40.491]], "species": ["B", "B", "B", "B", "B", "B", "B", "B", "B", "B", "Zr", "Zr", "Zr", "Zr", "Zr", "Ge", "Ge", "Ge", "Ge", "Si", "Si", "Si", "Ge", "Ge", "Ge", "Si", "Si", "Si", "Ge", "Ge", "Ge", "Si", "Si", "Si", "Ge", "Ge", "Ge", "Si", "Si", "Si", "Ge", "Ge", "Ge", "Si", "Si", "Si", "Ge", "Ge", "Ge", "Si", "Si", "Si", "Ge", "Ge", "Ge", "Si", "Si", "Si", "Ge", "Ge", "Ge", "Si", "Si", "Si", "Ge", "Ge", "Ge", "Zr", "Zr", "Zr", "Zr", "Zr", "B", "B", "B", "B", "B", "B", "B", "B", "B", "B", "Zr", "Zr", "Zr", "Zr", "Zr", "B", "B", "B", "B", "B", "B", "B", "B", "B", "B", "Zr", "Zr", "Zr", "Zr", "Zr", "B", "B", "B", "B", "B", "B", "B", "B", "B", "B", "Zr", "Zr", "Zr", "Zr", "Zr"], "cartesian_positions_angstrom": [[-0.891, 6.212, -14.363], [-2.19, 4.913, -14.363], [-2.98, 1.769, -14.362], [-1.678, 3.057, -14.364], [-4.04, 5.429, -14.352], [0.677, 0.715, -14.342], [0.164, 2.541, -14.346], [-5.333, 4.139, -14.337], [1.454, 3.828, -14.334], [3.289, 3.328, -14.328], [-3.498, 3.609, -12.702], [-0.372, 4.387, -12.713], [-2.711, 6.703, -12.688], [-1.158, 1.261, -12.698], [1.968, 2.008, -12.535], [-7.574, 4.17, -10.586], [-0.145, 2.807, -10.469], [-3.865, 5.18, -10.41], [-3.948, 2.174, -10.378], [-5.943, 5.791, -9.207], [-1.952, 2.045, -8.991], [-2.0, 5.816, -8.977], [2.016, 3.874, -7.743], [-5.927, 3.91, -7.646], [-1.951, 3.92, -7.517], [-3.958, 3.923, -6.229], [-0.017, -0.005, -6.247], [0.067, 3.917, -6.254], [-3.921, 5.881, -4.852], [0.0, 1.96, -4.852], [-3.921, 1.96, -4.852], [-1.96, 1.96, -3.465], [-1.96, 5.881, -3.465], [1.96, 1.96, -3.465], [-1.96, 3.921, -2.079], [-5.881, 3.921, -2.079], [1.96, 3.921, -2.079], [0.0, 0.0, -0.693], [0.0, 3.921, -0.693], [-3.921, 3.921, -0.693], [0.0, 1.96, 0.693], [-3.921, 1.96, 0.693], [-3.921, 5.881, 0.693], [-1.96, 5.881, 2.079], [1.96, 1.96, 2.079], [-1.96, 1.96, 2.079], [-5.881, 3.921, 3.465], [1.96, 3.921, 3.465], [-1.96, 3.921, 3.465], [0.0, 3.921, 4.852], [-3.921, 3.921, 4.852], [0.0, 0.0, 4.852], [-3.905, 1.965, 6.244], [-3.92, 5.881, 6.234], [-0.017, 1.955, 6.243], [-5.889, 5.861, 7.608], [-1.953, 5.9, 7.61], [-1.961, 1.958, 7.672], [-1.934, 3.971, 9.022], [1.932, 3.865, 9.023], [-5.882, 3.921, 9.02], [3.903, 3.895, 10.395], [-3.905, 3.943, 10.393], [-0.002, 3.917, 10.483], [-3.461, 2.039, 11.77], [-0.467, 1.877, 11.773], [-3.908, 5.879, 11.779], [-3.557, 7.493, 13.925], [-4.3, 4.278, 13.926], [1.18, 2.748, 13.947], [-1.198, 5.105, 13.948], [-1.969, 1.968, 14.069], [-6.133, 4.855, 15.613], [-5.646, 2.998, 15.613], [-4.832, 6.144, 15.62], [-3.026, 5.629, 15.62], [-0.647, 3.284, 15.644], [2.496, 4.062, 15.632], [-2.512, 3.791, 15.634], [0.631, 4.568, 15.644], [-3.817, 2.483, 15.648], [-0.12, 1.448, 15.648], [-4.324, 4.32, 17.382], [-1.191, 5.104, 17.389], [1.175, 2.749, 17.388], [-3.533, 7.454, 17.382], [-1.968, 1.966, 17.395], [-3.795, 2.495, 19.139], [-0.655, 3.28, 19.138], [-6.145, 4.848, 19.137], [-3.011, 5.632, 19.137], [2.483, 4.064, 19.139], [-2.498, 3.789, 19.138], [0.64, 4.573, 19.139], [-4.847, 6.143, 19.136], [-5.632, 3.005, 19.137], [-0.141, 1.437, 19.139], [-4.32, 4.318, 20.888], [-1.184, 5.103, 20.886], [1.168, 2.751, 20.886], [-3.535, 7.456, 20.886], [-1.968, 1.967, 20.888], [-3.794, 2.495, 22.636], [-0.656, 3.282, 22.636], [-6.145, 4.848, 22.636], [-3.008, 5.63, 22.64], [2.48, 4.066, 22.637], [-2.494, 3.791, 22.637], [0.641, 4.575, 22.638], [-4.847, 6.14, 22.635], [-5.631, 3.004, 22.637], [-0.143, 1.438, 22.635], [-4.318, 4.315, 24.387], [-1.184, 5.102, 24.393], [1.166, 2.756, 24.378], [-3.533, 7.452, 24.38], [-1.97, 1.97, 24.387]]}}, {"contact_face": "(11-20)", "contact_strains_percent": [4.1, 1.1], "area_angstrom2": 61.5, "formula": "B48Ge32Si36Zr28", "electron_barrier_eV": 0.55, "hole_barrier_eV": 0.48, "interface_energy_J_per_m2": 1.99, "rough_electron_barriers_at_the_semiconductors_upper_and_lower_faces_from_the_field_in_its_middle_eV": [0.64, 0.46], "k_mesh": [6, 2, 1], "largest_force_eV_per_angstrom": 0.109, "relaxation_settled": true, "thickest_mixed_layer_angstrom": 1.5, "contact_atoms": 76, "contact_atoms_over_3.6_angstrom_from_the_semiconductors": 42, "structure_from_the_learned_potential": {"lattice_angstrom": [[3.921, 3.921, 0.0], [-7.841, 7.841, 0.0], [1.829, 0.538, 37.185]], "species": ["Zr", "Zr", "Zr", "B", "B", "B", "B", "B", "B", "B", "B", "Zr", "Zr", "B", "B", "B", "B", "Zr", "B", "Zr", "Zr", "B", "Zr", "Si", "Si", "Si", "Ge", "Ge", "Ge", "Ge", "Si", "Si", "Si", "Si", "Ge", "Ge", "Ge", "Ge", "Si", "Si", "Si", "Si", "Ge", "Ge", "Ge", "Ge", "Si", "Si", "Si", "Si", "Ge", "Ge", "Ge", "Ge", "Si", "Si", "Si", "Si", "Ge", "Ge", "Ge", "Ge", "Si", "Si", "Si", "Si", "Ge", "Ge", "Ge", "Ge", "Si", "Si", "Si", "Si", "Ge", "Ge", "Ge", "Ge", "Si", "Si", "Si", "Si", "Ge", "Ge", "Ge", "Ge", "Si", "Si", "Zr", "Si", "Si", "Si", "Zr", "Zr", "B", "B", "Zr", "B", "B", "B", "Zr", "Zr", "B", "Zr", "B", "B", "B", "B", "B", "B", "B", "B", "B", "B", "Zr", "Zr", "Zr", "Zr", "Zr", "Zr", "B", "B", "B", "B", "B", "B", "Zr", "Zr", "Zr", "B", "B", "B", "B", "B", "B", "Zr", "Zr", "Zr", "B", "B", "B", "B", "B", "B"], "cartesian_positions_angstrom": [[-0.69, 4.237, -15.663], [-5.929, 9.475, -15.663], [-3.303, 6.864, -15.647], [-0.701, 1.615, -15.661], [-3.294, 9.483, -15.647], [-0.684, 6.873, -15.641], [-5.916, 6.867, -15.652], [1.916, 4.231, -15.66], [-3.303, 4.253, -15.633], [1.225, 3.538, -14.173], [-5.257, 7.558, -14.117], [-3.957, 11.419, -14.126], [1.261, 6.211, -14.121], [-2.62, 4.924, -14.094], [-0.022, 2.275, -14.107], [-3.991, 8.828, -14.074], [-1.341, 6.185, -14.06], [-1.336, 8.832, -14.039], [-3.404, 9.448, -12.544], [-0.629, 4.24, -12.552], [-3.276, 6.932, -12.539], [-0.711, 6.758, -12.521], [-5.918, 9.56, -12.459], [-0.854, 1.441, -12.303], [-5.954, 6.924, -12.219], [-3.295, 4.239, -12.122], [-3.745, 8.962, -10.474], [-0.159, 5.91, -10.465], [-0.039, 2.639, -10.35], [-3.857, 6.096, -10.104], [-5.834, 9.724, -9.278], [-2.012, 2.045, -9.12], [-1.991, 9.724, -8.984], [-1.892, 5.916, -8.815], [2.007, 3.902, -7.803], [-5.957, 7.849, -7.71], [-1.958, 3.89, -7.568], [-1.943, 7.867, -7.487], [3.883, 3.931, -6.277], [0.064, 3.897, -6.285], [-3.894, 3.929, -6.178], [-3.984, 7.848, -6.253], [0.0, 1.96, -4.852], [0.0, 5.881, -4.852], [-3.921, 5.881, -4.852], [-3.921, 9.802, -4.852], [-1.96, 9.802, -3.465], [1.96, 1.96, -3.465], [-1.96, 1.96, -3.465], [-1.96, 5.881, -3.465], [-5.881, 7.841, -2.079], [1.96, 3.921, -2.079], [-1.96, 3.921, -2.079], [-1.96, 7.841, -2.079], [-3.921, 3.921, -0.693], [-3.921, 7.841, -0.693], [3.921, 3.921, -0.693], [0.0, 3.921, -0.693], [-3.921, 5.881, 0.693], [-3.921, 9.802, 0.693], [0.0, 1.96, 0.693], [0.0, 5.881, 0.693], [-1.96, 1.96, 2.079], [-1.96, 5.881, 2.079], [-5.881, 5.881, 2.079], [1.96, 1.96, 2.079], [-1.96, 3.921, 3.465], [-1.96, 7.841, 3.465], [-5.881, 7.841, 3.465], [1.96, 3.921, 3.465], [3.921, 3.921, 4.852], [0.0, 3.921, 4.852], [0.0, 7.841, 4.852], [-3.921, 7.841, 4.852], [-0.0, 1.949, 6.221], [-0.009, 5.88, 6.22], [-3.88, 5.882, 6.274], [-3.924, 9.806, 6.264], [1.938, 5.787, 7.569], [1.932, 2.017, 7.642], [-1.944, 9.76, 7.669], [-1.896, 5.843, 7.718], [-5.874, 7.872, 8.968], [-1.824, 3.693, 9.045], [1.686, 3.953, 9.098], [-1.613, 7.848, 9.156], [-0.106, 0.227, 10.219], [-3.841, 8.263, 10.248], [-3.292, 5.545, 10.352], [-0.353, 2.531, 10.84], [-2.686, 3.407, 11.762], [-5.458, 6.158, 11.84], [1.196, 4.632, 12.012], [-1.458, 7.384, 12.061], [-1.431, 4.956, 12.11], [-3.992, 7.482, 12.139], [-4.16, 10.05, 12.182], [-0.089, 0.831, 12.219], [1.132, 2.136, 12.264], [-0.788, 5.442, 13.647], [-0.828, 2.832, 13.675], [-3.408, 5.437, 13.666], [-3.404, 8.065, 13.684], [-6.043, 8.066, 13.702], [0.475, 6.718, 13.699], [3.081, 4.134, 13.704], [1.774, 2.84, 13.727], [-2.137, 9.333, 13.731], [-2.777, 3.473, 15.243], [-5.383, 6.084, 15.259], [-4.079, 7.386, 15.255], [-1.474, 4.78, 15.25], [-0.18, 0.872, 15.274], [1.123, 2.179, 15.289], [1.13, 4.798, 15.25], [-1.46, 7.394, 15.251], [-4.087, 10.015, 15.274], [-3.427, 5.433, 16.822], [-6.047, 8.05, 16.831], [-0.831, 2.833, 16.834], [-0.822, 5.437, 16.823], [-3.429, 8.044, 16.823], [1.782, 2.826, 16.836], [0.487, 6.746, 16.827], [-2.118, 9.354, 16.831], [3.092, 4.137, 16.829], [-1.47, 7.398, 18.397], [-4.087, 10.009, 18.387], [1.132, 4.79, 18.396], [-2.786, 3.48, 18.398], [-5.391, 6.084, 18.396], [-0.176, 0.862, 18.391], [-1.476, 4.79, 18.398], [-4.08, 7.395, 18.392], [1.135, 2.173, 18.396], [-3.432, 5.442, 19.969], [-6.049, 8.047, 19.947], [-0.828, 2.827, 19.956], [-0.824, 5.444, 19.966], [-3.432, 8.049, 19.956], [1.784, 2.816, 19.954], [0.484, 6.754, 19.97], [-2.122, 9.358, 19.965], [3.094, 4.128, 19.945]]}, "structure_relaxed_in_r2scan": {"lattice_angstrom": [[3.921, 3.921, 0.0], [-7.841, 7.841, 0.0], [1.843, 0.55, 37.184]], "species": ["Zr", "Zr", "Zr", "B", "B", "B", "B", "B", "B", "B", "B", "Zr", "Zr", "B", "B", "B", "B", "Zr", "B", "Zr", "Zr", "B", "Zr", "Si", "Si", "Si", "Ge", "Ge", "Ge", "Ge", "Si", "Si", "Si", "Si", "Ge", "Ge", "Ge", "Ge", "Si", "Si", "Si", "Si", "Ge", "Ge", "Ge", "Ge", "Si", "Si", "Si", "Si", "Ge", "Ge", "Ge", "Ge", "Si", "Si", "Si", "Si", "Ge", "Ge", "Ge", "Ge", "Si", "Si", "Si", "Si", "Ge", "Ge", "Ge", "Ge", "Si", "Si", "Si", "Si", "Ge", "Ge", "Ge", "Ge", "Si", "Si", "Si", "Si", "Ge", "Ge", "Ge", "Ge", "Si", "Si", "Zr", "Si", "Si", "Si", "Zr", "Zr", "B", "B", "Zr", "B", "B", "B", "Zr", "Zr", "B", "Zr", "B", "B", "B", "B", "B", "B", "B", "B", "B", "B", "Zr", "Zr", "Zr", "Zr", "Zr", "Zr", "B", "B", "B", "B", "B", "B", "Zr", "Zr", "Zr", "B", "B", "B", "B", "B", "B", "Zr", "Zr", "Zr", "B", "B", "B", "B", "B", "B"], "cartesian_positions_angstrom": [[-0.708, 4.222, -15.654], [-5.956, 9.476, -15.661], [-3.324, 6.857, -15.65], [-0.722, 1.612, -15.651], [-3.322, 9.478, -15.642], [-0.705, 6.858, -15.628], [-5.933, 6.866, -15.654], [1.896, 4.232, -15.66], [-3.318, 4.24, -15.626], [1.201, 3.54, -14.144], [-5.275, 7.557, -14.124], [-3.974, 11.416, -14.111], [1.251, 6.195, -14.084], [-2.639, 4.925, -14.101], [-0.033, 2.267, -14.109], [-4.008, 8.823, -14.089], [-1.362, 6.172, -14.06], [-1.377, 8.829, -14.022], [-3.43, 9.438, -12.545], [-0.64, 4.242, -12.54], [-3.306, 6.94, -12.546], [-0.726, 6.745, -12.506], [-5.927, 9.534, -12.48], [-0.845, 1.448, -12.28], [-5.974, 6.921, -12.228], [-3.306, 4.239, -12.139], [-3.758, 8.976, -10.458], [-0.108, 5.902, -10.472], [0.011, 2.576, -10.358], [-3.849, 6.185, -10.074], [-5.811, 9.72, -9.216], [-1.977, 2.059, -9.116], [-1.987, 9.735, -8.988], [-1.874, 5.908, -8.83], [2.013, 3.908, -7.784], [-5.949, 7.843, -7.678], [-1.948, 3.894, -7.564], [-1.929, 7.866, -7.5], [3.891, 3.932, -6.254], [0.06, 3.897, -6.278], [-3.89, 3.93, -6.179], [-3.964, 7.843, -6.249], [0.0, 1.96, -4.852], [0.0, 5.881, -4.852], [-3.921, 5.881, -4.852], [-3.921, 9.802, -4.852], [-1.96, 9.802, -3.465], [1.96, 1.96, -3.465], [-1.96, 1.96, -3.465], [-1.96, 5.881, -3.465], [-5.881, 7.841, -2.079], [1.96, 3.921, -2.079], [-1.96, 3.921, -2.079], [-1.96, 7.841, -2.079], [-3.921, 3.921, -0.693], [-3.921, 7.841, -0.693], [3.921, 3.921, -0.693], [0.0, 3.921, -0.693], [-3.921, 5.881, 0.693], [-3.921, 9.802, 0.693], [0.0, 1.96, 0.693], [0.0, 5.881, 0.693], [-1.96, 1.96, 2.079], [-1.96, 5.881, 2.079], [-5.881, 5.881, 2.079], [1.96, 1.96, 2.079], [-1.96, 3.921, 3.465], [-1.96, 7.841, 3.465], [-5.881, 7.841, 3.465], [1.96, 3.921, 3.465], [3.921, 3.921, 4.852], [0.0, 3.921, 4.852], [0.0, 7.841, 4.852], [-3.921, 7.841, 4.852], [0.022, 1.952, 6.23], [0.01, 5.877, 6.217], [-3.875, 5.877, 6.268], [-3.914, 9.804, 6.251], [1.958, 5.755, 7.561], [1.965, 1.968, 7.648], [-1.934, 9.735, 7.648], [-1.88, 5.814, 7.699], [-5.782, 7.808, 8.976], [-1.898, 3.659, 9.046], [1.783, 3.912, 9.093], [-1.596, 7.815, 9.126], [-0.024, 0.245, 10.174], [-3.784, 8.33, 10.227], [-3.331, 5.551, 10.304], [-0.307, 2.542, 10.77], [-2.717, 3.421, 11.738], [-5.458, 6.156, 11.84], [1.162, 4.642, 11.99], [-1.492, 7.383, 12.072], [-1.473, 4.965, 12.117], [-4.008, 7.492, 12.132], [-4.181, 10.071, 12.181], [-0.093, 0.84, 12.189], [1.122, 2.152, 12.242], [-0.822, 5.467, 13.665], [-0.853, 2.852, 13.636], [-3.427, 5.434, 13.68], [-3.412, 8.063, 13.689], [-6.051, 8.081, 13.68], [0.451, 6.735, 13.701], [3.061, 4.146, 13.695], [1.76, 2.868, 13.723], [-2.15, 9.335, 13.73], [-2.794, 3.483, 15.251], [-5.393, 6.089, 15.258], [-4.089, 7.396, 15.251], [-1.486, 4.796, 15.251], [-0.196, 0.886, 15.253], [1.108, 2.199, 15.269], [1.116, 4.81, 15.244], [-1.475, 7.398, 15.264], [-4.102, 10.028, 15.263], [-3.442, 5.443, 16.832], [-6.062, 8.062, 16.823], [-0.835, 2.834, 16.827], [-0.836, 5.445, 16.824], [-3.438, 8.052, 16.821], [1.766, 2.84, 16.829], [0.48, 6.754, 16.829], [-2.127, 9.362, 16.828], [3.081, 4.149, 16.819], [-1.482, 7.404, 18.4], [-4.101, 10.022, 18.384], [1.128, 4.793, 18.398], [-2.793, 3.487, 18.402], [-5.402, 6.094, 18.396], [-0.184, 0.873, 18.385], [-1.483, 4.794, 18.4], [-4.09, 7.403, 18.391], [1.126, 2.181, 18.393], [-3.439, 5.449, 19.971], [-6.06, 8.054, 19.948], [-0.835, 2.827, 19.962], [-0.831, 5.446, 19.97], [-3.444, 8.056, 19.956], [1.778, 2.827, 19.959], [0.483, 6.755, 19.976], [-2.129, 9.368, 19.965], [3.087, 4.138, 19.949]]}}, {"contact_face": "(0001)", "contact_strains_percent": [1.1, -2.8], "area_angstrom2": 76.9, "formula": "B72Ge38Si39Zr46", "electron_barrier_eV": 0.68, "hole_barrier_eV": 0.35, "interface_energy_J_per_m2": 2.1, "rough_electron_barriers_at_the_semiconductors_upper_and_lower_faces_from_the_field_in_its_middle_eV": [0.79, 0.57], "depth_of_the_deepest_atom_whose_bonding_differs_from_the_bulks_angstrom": 5.5, "k_mesh": [6, 2, 1], "largest_force_eV_per_angstrom": 0.1, "relaxation_settled": true, "thickest_mixed_layer_angstrom": 0.5, "contact_atoms": 118, "contact_atoms_over_3.6_angstrom_from_the_semiconductors": 99, "structure_from_the_learned_potential": {"lattice_angstrom": [[3.921, 3.921, 0.0], [-11.762, 7.841, 0.0], [3.422, -4.17, 37.534]], "species": ["B", "B", "B", "B", "B", "B", "B", "B", "B", "B", "B", "B", "B", "B", "B", "B", "B", "B", "Zr", "Zr", "Zr", "Zr", "Zr", "Zr", "Zr", "Zr", "Zr", "Si", "Si", "Ge", "Ge", "Ge", "Si", "Si", "Si", "Zr", "Ge", "Ge", "Ge", "Ge", "Ge", "Si", "Si", "Si", "Si", "Si", "Ge", "Ge", "Ge", "Ge", "Ge", "Si", "Si", "Si", "Si", "Si", "Ge", "Ge", "Ge", "Ge", "Ge", "Si", "Si", "Si", "Si", "Si", "Ge", "Ge", "Ge", "Ge", "Ge", "Si", "Si", "Si", "Si", "Si", "Ge", "Ge", "Ge", "Ge", "Ge", "Si", "Si", "Si", "Si", "Si", "Ge", "Ge", "Ge", "Ge", "Ge", "Si", "Si", "Si", "Si", "Si", "Ge", "Ge", "Si", "Si", "Ge", "Si", "Ge", "Ge", "Si", "Zr", "Zr", "Zr", "Zr", "Zr", "Zr", "Zr", "Zr", "Zr", "B", "B", "B", "B", "B", "B", "B", "B", "B", "B", "B", "B", "B", "B", "B", "B", "B", "B", "Zr", "Zr", "Zr", "Zr", "Zr", "Zr", "Zr", "Zr", "Zr", "B", "B", "B", "B", "B", "B", "B", "B", "B", "B", "B", "B", "B", "B", "B", "B", "B", "B", "Zr", "Zr", "Zr", "Zr", "Zr", "Zr", "Zr", "Zr", "Zr", "B", "B", "B", "B", "B", "B", "B", "B", "B", "B", "B", "B", "B", "B", "B", "B", "B", "B", "Zr", "Zr", "Zr", "Zr", "Zr", "Zr", "Zr", "Zr", "Zr"], "cartesian_positions_angstrom": [[-4.273, 7.895, -13.489], [1.364, 4.826, -13.509], [-5.146, 4.843, -13.497], [0.059, 3.517, -13.506], [-3.009, 2.657, -13.511], [-3.83, 6.162, -13.495], [-7.344, 7.029, -13.467], [-1.672, 3.982, -13.502], [-2.097, 5.711, -13.493], [-6.886, 5.288, -13.475], [0.503, 1.769, -13.485], [-6.032, 8.341, -13.459], [-0.806, 0.462, -13.48], [-4.711, 3.101, -13.482], [-6.48, 10.069, -13.439], [-9.52, 9.166, -13.442], [-8.198, 10.495, -13.438], [-9.083, 7.46, -13.429], [-1.309, 2.22, -11.87], [-5.576, 6.595, -11.815], [1.787, 3.048, -11.783], [-2.484, 7.45, -11.772], [-8.64, 5.71, -11.758], [-3.396, 4.461, -11.74], [-0.333, 5.214, -11.694], [-7.748, 8.76, -11.586], [-10.858, 7.918, -11.62], [2.232, 4.73, -9.667], [-7.244, 6.572, -9.58], [0.034, 2.641, -9.621], [-5.131, 5.102, -9.535], [-3.334, 2.762, -9.512], [-1.882, 5.822, -9.332], [-6.067, 9.912, -9.347], [-9.457, 9.653, -9.211], [-4.046, 7.732, -9.129], [-9.891, 7.797, -7.734], [-6.362, 7.999, -7.815], [-1.937, 3.953, -7.765], [2.08, 3.675, -7.576], [-1.79, 7.653, -7.555], [0.048, 0.009, -6.215], [-3.987, 7.833, -6.323], [-8.027, 7.852, -6.207], [0.026, 3.889, -6.309], [-3.79, 3.926, -6.2], [0.0, 1.96, -4.852], [-7.841, 5.881, -4.852], [-7.841, 9.802, -4.852], [0.0, 5.881, -4.852], [-3.921, 5.881, -4.852], [-5.881, 9.802, -3.465], [-1.96, 5.881, -3.465], [-5.881, 5.881, -3.465], [1.96, 1.96, -3.465], [-1.96, 1.96, -3.465], [-9.802, 7.841, -2.079], [-5.881, 3.921, -2.079], [-5.881, 7.841, -2.079], [1.96, 3.921, -2.079], [-1.96, 3.921, -2.079], [-3.921, 7.841, -0.693], [0.0, 3.921, -0.693], [-3.921, 3.921, -0.693], [-7.841, 7.841, -0.693], [0.0, 0.0, -0.693], [-7.841, 5.881, 0.693], [0.0, 5.881, 0.693], [-3.921, 5.881, 0.693], [-7.841, 9.802, 0.693], [0.0, 1.96, 0.693], [-1.96, 5.881, 2.079], [1.96, 1.96, 2.079], [-1.96, 1.96, 2.079], [-5.881, 5.881, 2.079], [-5.881, 9.802, 2.079], [-5.881, 3.921, 3.465], [1.96, 3.921, 3.465], [-1.96, 3.921, 3.465], [-5.881, 7.841, 3.465], [-9.802, 7.841, 3.465], [0.0, 3.921, 4.852], [-7.841, 7.841, 4.852], [0.0, 0.0, 4.852], [-3.921, 3.921, 4.852], [-3.921, 7.841, 4.852], [-0.041, 5.871, 6.237], [-7.765, 9.787, 6.23], [-0.095, 1.983, 6.257], [-3.898, 5.862, 6.211], [-7.846, 5.89, 6.278], [-9.785, 9.726, 7.533], [-5.825, 5.686, 7.67], [-1.986, 5.732, 7.706], [-5.864, 9.76, 7.875], [-2.11, 2.055, 7.868], [-5.505, 3.707, 9.118], [-9.942, 7.922, 9.15], [-2.66, 3.995, 9.198], [-7.784, 5.206, 9.408], [0.387, 4.624, 9.371], [-0.298, 2.081, 9.506], [-7.144, 8.307, 9.409], [2.633, 3.202, 9.415], [-4.981, 6.916, 9.471], [-1.3, 5.441, 11.528], [-4.338, 4.621, 11.502], [-2.186, 2.395, 11.6], [-5.671, 9.812, 11.573], [-8.708, 8.964, 11.598], [0.033, 0.258, 11.586], [-3.456, 7.625, 11.601], [-6.574, 6.744, 11.638], [0.894, 3.266, 11.679], [-3.924, 2.843, 13.298], [-2.608, 4.159, 13.299], [-0.879, 3.715, 13.318], [-3.046, 5.886, 13.302], [-1.721, 7.201, 13.303], [0.436, 5.032, 13.326], [-5.232, 8.066, 13.312], [-7.401, 10.249, 13.323], [2.185, 4.587, 13.333], [-8.288, 7.192, 13.326], [-6.092, 5.01, 13.314], [-6.962, 8.515, 13.326], [-4.785, 6.327, 13.319], [-10.008, 7.636, 13.33], [-7.846, 5.45, 13.331], [-0.434, 1.974, 13.348], [1.311, 1.529, 13.348], [2.635, 2.851, 13.352], [0.005, 0.23, 15.121], [-8.705, 8.94, 15.118], [-2.179, 2.414, 15.105], [0.872, 3.284, 15.121], [-4.351, 4.584, 15.097], [-1.306, 5.46, 15.096], [-6.529, 6.76, 15.109], [-3.48, 7.631, 15.105], [-5.658, 9.81, 15.108], [-7.403, 10.244, 16.903], [-8.275, 7.192, 16.901], [2.177, 4.586, 16.902], [1.308, 1.534, 16.904], [-3.922, 2.842, 16.896], [-0.874, 3.715, 16.899], [-6.097, 5.015, 16.896], [-3.049, 5.888, 16.895], [-5.225, 8.064, 16.899], [-10.009, 7.638, 16.903], [-6.959, 8.508, 16.901], [-0.429, 1.98, 16.902], [2.622, 2.849, 16.904], [-2.606, 4.157, 16.896], [0.442, 5.03, 16.899], [-4.782, 6.33, 16.897], [-1.733, 7.204, 16.895], [-7.831, 5.458, 16.899], [0.004, 0.233, 18.688], [-8.706, 8.941, 18.689], [-2.176, 2.414, 18.69], [0.874, 3.285, 18.688], [-4.352, 4.587, 18.69], [-1.304, 5.462, 18.691], [-6.527, 6.76, 18.689], [-3.479, 7.633, 18.688], [-5.656, 9.81, 18.689], [-7.404, 10.245, 20.472], [-8.273, 7.192, 20.476], [2.179, 4.589, 20.475], [1.308, 1.537, 20.473], [-3.922, 2.845, 20.484], [-0.87, 3.719, 20.48], [-6.097, 5.014, 20.484], [-3.049, 5.89, 20.486], [-5.224, 8.062, 20.48], [-10.009, 7.639, 20.474], [-6.959, 8.506, 20.476], [-0.426, 1.984, 20.476], [2.623, 2.852, 20.474], [-2.606, 4.161, 20.485], [0.443, 5.033, 20.48], [-4.781, 6.33, 20.485], [-1.734, 7.206, 20.486], [-7.83, 5.455, 20.48], [0.007, 0.237, 22.258], [-8.708, 8.944, 22.256], [-2.173, 2.422, 22.266], [0.88, 3.29, 22.264], [-4.355, 4.59, 22.292], [-1.305, 5.471, 22.281], [-6.525, 6.751, 22.273], [-3.479, 7.628, 22.288], [-5.659, 9.806, 22.258]]}, "structure_relaxed_in_r2scan": {"lattice_angstrom": [[3.921, 3.921, 0.0], [-11.762, 7.841, 0.0], [3.439, -4.164, 37.548]], "species": ["B", "B", "B", "B", "B", "B", "B", "B", "B", "B", "B", "B", "B", "B", "B", "B", "B", "B", "Zr", "Zr", "Zr", "Zr", "Zr", "Zr", "Zr", "Zr", "Zr", "Si", "Si", "Ge", "Ge", "Ge", "Si", "Si", "Si", "Zr", "Ge", "Ge", "Ge", "Ge", "Ge", "Si", "Si", "Si", "Si", "Si", "Ge", "Ge", "Ge", "Ge", "Ge", "Si", "Si", "Si", "Si", "Si", "Ge", "Ge", "Ge", "Ge", "Ge", "Si", "Si", "Si", "Si", "Si", "Ge", "Ge", "Ge", "Ge", "Ge", "Si", "Si", "Si", "Si", "Si", "Ge", "Ge", "Ge", "Ge", "Ge", "Si", "Si", "Si", "Si", "Si", "Ge", "Ge", "Ge", "Ge", "Ge", "Si", "Si", "Si", "Si", "Si", "Ge", "Ge", "Si", "Si", "Ge", "Si", "Ge", "Ge", "Si", "Zr", "Zr", "Zr", "Zr", "Zr", "Zr", "Zr", "Zr", "Zr", "B", "B", "B", "B", "B", "B", "B", "B", "B", "B", "B", "B", "B", "B", "B", "B", "B", "B", "Zr", "Zr", "Zr", "Zr", "Zr", "Zr", "Zr", "Zr", "Zr", "B", "B", "B", "B", "B", "B", "B", "B", "B", "B", "B", "B", "B", "B", "B", "B", "B", "B", "Zr", "Zr", "Zr", "Zr", "Zr", "Zr", "Zr", "Zr", "Zr", "B", "B", "B", "B", "B", "B", "B", "B", "B", "B", "B", "B", "B", "B", "B", "B", "B", "B", "Zr", "Zr", "Zr", "Zr", "Zr", "Zr", "Zr", "Zr", "Zr"], "cartesian_positions_angstrom": [[-4.297, 7.884, -13.505], [1.35, 4.815, -13.521], [-5.163, 4.836, -13.517], [0.044, 3.506, -13.519], [-3.019, 2.645, -13.521], [-3.851, 6.15, -13.507], [-7.364, 7.02, -13.486], [-1.69, 3.969, -13.511], [-2.114, 5.701, -13.506], [-6.906, 5.279, -13.504], [0.486, 1.758, -13.498], [-6.052, 8.331, -13.481], [-0.818, 0.452, -13.491], [-4.729, 3.088, -13.496], [-6.494, 10.063, -13.455], [-9.532, 9.161, -13.462], [-8.217, 10.484, -13.448], [-9.104, 7.451, -13.444], [-1.318, 2.206, -11.861], [-5.608, 6.593, -11.823], [1.761, 3.045, -11.796], [-2.512, 7.443, -11.79], [-8.659, 5.688, -11.784], [-3.418, 4.444, -11.748], [-0.363, 5.215, -11.727], [-7.772, 8.759, -11.613], [-10.855, 7.9, -11.625], [2.127, 4.697, -9.656], [-7.344, 6.63, -9.578], [-0.006, 2.673, -9.58], [-5.234, 5.152, -9.531], [-3.281, 2.754, -9.542], [-1.814, 5.829, -9.3], [-6.034, 9.847, -9.358], [-9.457, 9.65, -9.214], [-4.0, 7.722, -9.108], [-9.889, 7.764, -7.759], [-6.334, 7.948, -7.804], [-1.878, 3.948, -7.759], [2.077, 3.647, -7.562], [-1.764, 7.672, -7.539], [0.054, 0.006, -6.22], [-3.96, 7.837, -6.31], [-8.024, 7.854, -6.201], [0.038, 3.896, -6.276], [-3.758, 3.927, -6.195], [0.0, 1.96, -4.852], [-7.841, 5.881, -4.852], [-7.841, 9.802, -4.852], [0.0, 5.881, -4.852], [-3.921, 5.881, -4.852], [-5.881, 9.802, -3.465], [-1.96, 5.881, -3.465], [-5.881, 5.881, -3.465], [1.96, 1.96, -3.465], [-1.96, 1.96, -3.465], [-9.802, 7.841, -2.079], [-5.881, 3.921, -2.079], [-5.881, 7.841, -2.079], [1.96, 3.921, -2.079], [-1.96, 3.921, -2.079], [-3.921, 7.841, -0.693], [0.0, 3.921, -0.693], [-3.921, 3.921, -0.693], [-7.841, 7.841, -0.693], [0.0, 0.0, -0.693], [-7.841, 5.881, 0.693], [0.0, 5.881, 0.693], [-3.921, 5.881, 0.693], [-7.841, 9.802, 0.693], [0.0, 1.96, 0.693], [-1.96, 5.881, 2.079], [1.96, 1.96, 2.079], [-1.96, 1.96, 2.079], [-5.881, 5.881, 2.079], [-5.881, 9.802, 2.079], [-5.881, 3.921, 3.465], [1.96, 3.921, 3.465], [-1.96, 3.921, 3.465], [-5.881, 7.841, 3.465], [-9.802, 7.841, 3.465], [0.0, 3.921, 4.852], [-7.841, 7.841, 4.852], [0.0, 0.0, 4.852], [-3.921, 3.921, 4.852], [-3.921, 7.841, 4.852], [-0.036, 5.867, 6.252], [-7.782, 9.792, 6.233], [-0.111, 1.988, 6.251], [-3.901, 5.86, 6.206], [-7.854, 5.896, 6.275], [-9.808, 9.716, 7.552], [-5.827, 5.702, 7.648], [-1.991, 5.742, 7.707], [-5.864, 9.744, 7.859], [-2.083, 2.103, 7.874], [-5.482, 3.71, 9.142], [-9.937, 7.905, 9.163], [-2.713, 4.042, 9.212], [-7.684, 5.227, 9.403], [0.432, 4.628, 9.381], [-0.237, 2.104, 9.498], [-7.154, 8.358, 9.433], [2.638, 3.197, 9.434], [-5.017, 6.976, 9.439], [-1.301, 5.433, 11.524], [-4.339, 4.597, 11.542], [-2.174, 2.395, 11.611], [-5.668, 9.812, 11.592], [-8.705, 8.957, 11.62], [0.044, 0.26, 11.604], [-3.466, 7.632, 11.611], [-6.546, 6.759, 11.657], [0.903, 3.279, 11.707], [-3.918, 2.843, 13.312], [-2.61, 4.154, 13.319], [-0.878, 3.716, 13.338], [-3.039, 5.883, 13.317], [-1.724, 7.194, 13.317], [0.439, 5.034, 13.35], [-5.223, 8.067, 13.345], [-7.391, 10.25, 13.343], [2.19, 4.588, 13.353], [-8.281, 7.194, 13.345], [-6.089, 5.008, 13.329], [-6.959, 8.513, 13.352], [-4.779, 6.325, 13.339], [-10.007, 7.634, 13.353], [-7.838, 5.451, 13.349], [-0.429, 1.975, 13.366], [1.316, 1.529, 13.367], [2.639, 2.852, 13.372], [0.009, 0.231, 15.146], [-8.703, 8.941, 15.137], [-2.177, 2.413, 15.127], [0.878, 3.283, 15.141], [-4.347, 4.584, 15.123], [-1.302, 5.459, 15.124], [-6.525, 6.759, 15.13], [-3.474, 7.629, 15.127], [-5.655, 9.809, 15.134], [-7.4, 10.244, 16.914], [-8.27, 7.194, 16.913], [2.181, 4.586, 16.913], [1.312, 1.534, 16.914], [-3.918, 2.841, 16.908], [-0.869, 3.715, 16.91], [-6.094, 5.016, 16.908], [-3.045, 5.888, 16.908], [-5.221, 8.064, 16.909], [-10.008, 7.637, 16.915], [-6.96, 8.506, 16.913], [-0.428, 1.979, 16.914], [2.623, 2.847, 16.916], [-2.606, 4.154, 16.91], [0.442, 5.027, 16.913], [-4.781, 6.329, 16.908], [-1.733, 7.202, 16.908], [-7.83, 5.456, 16.91], [0.006, 0.231, 18.697], [-8.705, 8.94, 18.698], [-2.173, 2.412, 18.697], [0.877, 3.281, 18.695], [-4.35, 4.586, 18.697], [-1.302, 5.459, 18.7], [-6.526, 6.759, 18.697], [-3.477, 7.632, 18.699], [-5.655, 9.809, 18.698], [-7.401, 10.243, 20.478], [-8.271, 7.191, 20.481], [2.182, 4.588, 20.48], [1.31, 1.534, 20.479], [-3.918, 2.843, 20.487], [-0.868, 3.717, 20.482], [-6.095, 5.015, 20.488], [-3.046, 5.889, 20.489], [-5.223, 8.062, 20.484], [-10.009, 7.636, 20.479], [-6.96, 8.504, 20.481], [-0.427, 1.979, 20.483], [2.624, 2.849, 20.481], [-2.606, 4.156, 20.489], [0.442, 5.029, 20.484], [-4.783, 6.328, 20.488], [-1.734, 7.204, 20.49], [-7.832, 5.455, 20.484], [0.007, 0.233, 22.256], [-8.706, 8.941, 22.25], [-2.174, 2.417, 22.263], [0.884, 3.284, 22.258], [-4.353, 4.588, 22.278], [-1.306, 5.468, 22.273], [-6.525, 6.749, 22.269], [-3.477, 7.626, 22.273], [-5.66, 9.804, 22.259]]}}], "notes_on_the_results": {"notes": ["in 1 of its 3 cells the two crystals have mixed, so the interface isn't abrupt: the barrier there is that of the mixed layer found, and not of the contact's own crystal and face, and the interface energy includes the heat of that reaction, as far as this thin cell and short search let it go", "the search could add or remove atoms at the chemical potentials given, as if from a reservoir, and the interface energy includes what that gained; had the two crystals been their only source, with pure elements left over, the same cells would give 3.22 J/m², or less if those elements reacted in turn"]}, "run_times": ["structure search with the learned potential PET-MAD, 6 runs (117 to 237 atoms): 577 to 1,265 s each on 16 vCPUs (AMD EPYC).", "r²SCAN relaxation in our DFT code, 3 runs (117 to 195 atoms): 72 to 369 s each on 16 vCPUs (AMD EPYC, Intel Xeon).", "r²SCAN single point in our DFT code (117 atoms): 511 s on 16 vCPUs (AMD EPYC).", "r²SCAN single point in our DFT code, 2 runs (144 to 195 atoms): 134 to 261 s each on 16 vCPUs (AMD EPYC)."]}